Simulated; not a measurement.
{"material": "amorphous SiO₂/largely crystalline HfO₂ with an oxide layer of 75% La and 25% Tl", "family": "dipole layers between amorphous silica and largely crystalline hafnia", "design": {"dopant": "Tl", "codopant": "La", "share": 75}, "added_cations_1e14_per_cm2": {"La": 5.44, "Tl": 1.81}, "method": "Learned potentials made this structure. NEP89 quenched the two films, and PET-MAD relaxed them, and then, with every mass set to 25 u, melted the middle of the stack at 5000 K, held it at 3200 K for 4.5 ps, cooled it to 1400 K in 9 ps and then to 100 K, and relaxed it. r²SCAN at 500 eV (PAW, Γ point, dipole correction) then relaxed it for up to 12 steps, towards 0.12 eV/Å. Atoms tagged 0 stayed where the potentials put them, and those tagged 2 moved as one body. The undoped stacks' and crystalline oxides' values were calculated beforehand in the DFT code, with the same PAW files. A threshold shift is the vacuum step of a blank, which is the same stack with a layer of HfO₂, less this stack's.", "check_against_measurements": "This method missed its check: for six elements, differences between mean shifts were 0.32 V off, where 0.25 was allowed and predicting no change gives 0.44. That supports a large change's direction, and not its size. The other quantities are unchecked. No measured shift was compared for Tl.", "limits": "There is no silicon channel, gate metal or fixed charge, and the layer was put at the interface by hand. The potentials have no explicit long-range electrostatics. PET-MAD's energies favour large dipoles more than r²SCAN's do, so it probably exaggerates differences between layers. The slab's free faces can set its gap. The melt's height is fixed by an assumed volume for each oxide, which the added thickness mostly repeats.", "note": "This is one small glass. Its step scatters from glass to glass by 0.6 to 1.2 V, depending on the layer, so only the mean of many is a prediction. A state's shares are as the DFT code divides it among the atoms, and another division would give other shares.", "zero_of_the_shifts": "The blank only adds HfO₂ to HfO₂, which should shift nothing, yet its vacuum step lies 0.26 ± 0.05 V from that of the stack with no layer, for an unknown cause. So the zero of these shifts is unsure by about that much, and those from the blank were mostly more negative than the measured ones.", "threshold_shift_of_all_cells_V": {"mean": -0.825, "standard_error": 0.069, "cells": 127, "mean_from_the_stack_with_no_layer": -0.556}, "r2SCAN": {"vacuum_step_hafnia_less_silica_eV": -0.002, "slab_gap_eV": 3.657, "highest_filled_state_shares": {"Si": 0.0, "O": 0.95, "Hf": 0.05, "La": 0.0, "Tl": 0.0}, "lowest_empty_state_shares": {"Si": 0.01, "O": 0.37, "Hf": 0.01, "La": 0.09, "Tl": 0.51}, "threshold_shift_V": -1.526, "largest_force_left_eV_per_angstrom": 0.055, "dopants": {"La": {"effective_coordination_number": 5.58, "oxygen_bond_angstrom": 2.435, "share_of_its_oxygens_on_Si": 0.26, "share_of_its_oxygens_on_Hf": 0.78}, "Tl": {"effective_coordination_number": 4.34, "oxygen_bond_angstrom": 2.8, "share_of_its_oxygens_on_Si": 0.33, "share_of_its_oxygens_on_Hf": 0.78}}, "Si_O_Si_bridges": 44, "oxygens_on_one_Si": 8, "O_O_bonds": 0}, "structure_from_the_learned_potentials": {"cell_angstrom": [10.5, 10.5, 30.0], "elements": "Si O O O O O O O O O Si O Si O O Si Si Si O O O O Si O O O O O Si O O Si O O O Si Si O O O O O O O O Si O Si O O Si Si Si O Si Si Si Si O O Si O O Si O O O Si O O Si O O O Hf Hf Hf O O Hf Hf O O O O Hf O O O Hf O O Hf O O O Hf O O Hf Hf Hf O Hf O O O O Hf O Hf O O O Hf Hf O O O O Hf O Hf O Hf O O O O Hf O O O O O O O Hf O O O O Hf Hf La O O O Tl La O O La O O O La La La Tl O O", "tags": "101111111000101100001001001001001111110001001000101111111000110011000111211211111111222211121212121221211221222221112122212122121222112111211222111111111111111111", "positions_angstrom": [[6.479, 3.975, 11.79], [1.604, 3.578, 8.91], [9.084, 1.595, 9.882], [10.3, 2.347, 12.168], [6.612, 5.16, 12.876], [8.352, 9.734, 10.135], [3.711, 5.573, 13.691], [6.032, 4.532, 10.324], [5.961, 9.077, 10.663], [5.848, 6.997, 9.272], [1.526, 3.075, 7.377], [8.261, 9.441, 5.645], [9.236, 2.734, 10.979], [1.726, 1.472, 7.311], [10.021, 6.913, 12.281], [9.228, 7.978, 13.279], [8.939, 3.014, 6.292], [4.393, 4.19, 7.319], [9.164, 0.213, 7.768], [5.529, 4.785, 6.26], [4.141, 0.248, 11.247], [5.599, 0.946, 6.474], [9.341, 0.075, 6.151], [10.189, 9.298, 13.506], [7.541, 5.536, 7.83], [2.897, 3.779, 6.713], [2.438, 1.929, 12.499], [0.413, 10.182, 5.889], [8.28, 0.438, 9.089], [1.997, 6.942, 12.32], [4.138, 5.215, 8.551], [7.196, 8.347, 6.278], [9.815, 4.031, 10.201], [4.36, 7.985, 13.05], [1.705, 0.28, 10.497], [1.08, 9.695, 14.263], [1.736, 9.339, 9.718], [5.396, 3.04, 12.6], [1.435, 9.415, 8.129], [3.192, 10.084, 6.241], [8.231, 4.339, 5.588], [0.954, 0.379, 15.37], [5.116, 2.912, 8.014], [6.744, 0.899, 8.804], [8.082, 7.183, 10.201], [7.1, 5.345, 6.27], [7.702, 2.66, 7.315], [7.386, 6.855, 8.774], [3.211, 8.675, 10.056], [7.171, 6.848, 5.59], [0.878, 4.433, 10.069], [5.008, 5.705, 9.82], [2.609, 0.471, 11.846], [7.807, 3.054, 11.634], [4.55, 9.628, 10.062], [7.524, 8.585, 10.888], [3.625, 6.707, 12.478], [1.708, 10.411, 6.873], [7.702, 8.119, 7.807], [9.097, 1.572, 5.5], [1.249, 3.027, 12.586], [1.627, 4.119, 11.464], [4.488, 10.1, 8.47], [6.295, 1.896, 7.612], [0.636, 8.474, 10.494], [2.194, 9.98, 13.076], [5.653, 8.899, 6.295], [4.717, 10.113, 6.861], [10.487, 3.394, 6.802], [0.898, 6.041, 9.997], [0.769, 7.066, 11.255], [4.082, 6.1, 11.052], [4.658, 5.941, 24.5], [1.143, 7.758, 18.438], [5.265, 4.39, 14.19], [6.097, 9.444, 22.973], [9.909, 1.856, 19.615], [1.09, 0.392, 18.657], [10.215, 4.98, 16.381], [6.545, 0.763, 20.043], [1.898, 7.739, 20.318], [6.493, 5.978, 20.757], [8.394, 0.517, 19.389], [3.637, 7.016, 19.524], [2.216, 5.943, 24.449], [0.846, 2.443, 22.968], [9.909, 9.442, 24.5], [4.982, 0.694, 22.682], [2.195, 4.435, 18.841], [6.902, 3.437, 16.74], [6.621, 2.464, 18.444], [10.231, 7.693, 22.685], [4.76, 8.702, 18.668], [4.983, 7.692, 22.687], [4.719, 4.402, 19.412], [10.232, 4.194, 22.684], [1.039, 9.353, 17.268], [2.216, 2.443, 24.441], [9.602, 9.246, 16.97], [8.762, 4.191, 24.077], [6.1, 2.442, 22.978], [6.916, 4.111, 19.926], [9.909, 5.942, 24.5], [3.736, 5.678, 18.074], [3.396, 9.228, 17.254], [4.982, 4.191, 22.686], [2.258, 0.69, 22.486], [7.52, 4.902, 18.094], [0.848, 5.943, 22.974], [2.216, 9.446, 24.447], [3.51, 4.19, 24.074], [7.467, 2.445, 24.456], [7.51, 4.188, 22.493], [5.555, 0.092, 18.433], [3.063, 3.755, 20.439], [7.514, 7.634, 20.354], [7.51, 0.698, 22.493], [0.917, 9.442, 20.913], [7.509, 7.692, 22.492], [4.657, 9.442, 24.497], [3.51, 0.691, 24.072], [9.071, 6.92, 19.544], [6.096, 5.941, 22.976], [5.304, 2.892, 15.592], [3.511, 7.691, 24.075], [7.467, 9.446, 24.447], [6.263, 9.396, 20.835], [2.26, 4.194, 22.488], [3.423, 9.426, 20.086], [8.762, 7.692, 24.076], [9.91, 2.441, 24.497], [10.231, 0.692, 22.682], [6.438, 8.868, 15.8], [3.586, 1.935, 20.072], [4.658, 2.44, 24.5], [1.038, 2.329, 20.787], [10.355, 2.768, 18.016], [2.24, 0.471, 20.365], [7.467, 5.944, 24.448], [6.159, 2.496, 20.931], [6.868, 8.303, 18.583], [2.26, 7.692, 22.491], [0.847, 9.443, 22.972], [8.763, 0.692, 24.076], [10.321, 5.182, 18.799], [1.114, 5.989, 20.84], [7.9, 8.512, 12.46], [1.587, 8.456, 15.227], [6.044, 0.651, 13.202], [10.438, 2.591, 15.811], [6.447, 5.189, 15.611], [5.094, 6.993, 17.388], [7.634, 10.387, 16.966], [9.061, 7.197, 14.652], [8.177, 2.168, 15.93], [8.851, 3.452, 20.104], [4.216, 7.98, 15.391], [0.967, 6.017, 14.882], [7.658, 6.962, 16.651], [3.747, 1.541, 17.272], [2.803, 5.968, 16.343], [1.106, 3.692, 14.032]]}, "structure_after_r2SCAN": {"cell_angstrom": [10.5, 10.5, 30.0], "elements": "Si O O O O O O O O O Si O Si O O Si Si Si O O O O Si O O O O O Si O O Si O O O Si Si O O O O O O O O Si O Si O O Si Si Si O Si Si Si Si O O Si O O Si O O O Si O O Si O O O Hf Hf Hf O O Hf Hf O O O O Hf O O O Hf O O Hf O O O Hf O O Hf Hf Hf O Hf O O O O Hf O Hf O O O Hf Hf O O O O Hf O Hf O Hf O O O O Hf O O O O O O O Hf O O O O Hf Hf La O O O Tl La O O La O O O La La La Tl O O", "tags": "101111111000101100001001001001001111110001001000101111111000110011000111211211111111222211121212121221211221222221112122212122121222112111211222111111111111111111", "positions_angstrom": [[6.487, 3.973, 11.727], [1.604, 3.578, 8.91], [9.102, 1.596, 9.856], [10.318, 2.362, 12.128], [6.613, 5.178, 12.779], [8.341, 9.735, 10.13], [3.709, 5.702, 13.634], [6.062, 4.523, 10.252], [5.95, 9.079, 10.63], [5.848, 6.997, 9.272], [1.526, 3.075, 7.377], [8.261, 9.441, 5.645], [9.242, 2.74, 10.948], [1.726, 1.472, 7.311], [9.973, 6.891, 12.201], [9.195, 7.962, 13.21], [8.939, 3.014, 6.292], [4.393, 4.19, 7.319], [9.164, 0.213, 7.768], [5.529, 4.785, 6.26], [4.135, 0.278, 11.198], [5.599, 0.946, 6.474], [9.341, 0.075, 6.151], [10.148, 9.295, 13.353], [7.541, 5.536, 7.83], [2.897, 3.779, 6.713], [2.466, 1.971, 12.409], [0.413, 10.182, 5.889], [8.28, 0.438, 9.089], [1.961, 6.966, 12.226], [4.138, 5.215, 8.551], [7.196, 8.347, 6.278], [9.805, 4.04, 10.165], [4.302, 8.094, 12.895], [1.7, 0.309, 10.437], [1.018, 9.696, 14.142], [1.725, 9.348, 9.712], [5.366, 3.073, 12.509], [1.435, 9.415, 8.129], [3.192, 10.084, 6.241], [8.231, 4.339, 5.588], [0.843, 0.375, 15.239], [5.116, 2.912, 8.014], [6.744, 0.899, 8.804], [8.087, 7.192, 10.185], [7.1, 5.345, 6.27], [7.702, 2.66, 7.315], [7.386, 6.855, 8.774], [3.195, 8.678, 10.047], [7.171, 6.848, 5.59], [0.863, 4.459, 10.041], [5.022, 5.696, 9.806], [2.605, 0.501, 11.782], [7.809, 3.035, 11.603], [4.537, 9.629, 10.061], [7.499, 8.589, 10.871], [3.591, 6.783, 12.387], [1.708, 10.411, 6.873], [7.702, 8.119, 7.807], [9.097, 1.572, 5.5], [1.267, 3.047, 12.538], [1.605, 4.177, 11.442], [4.488, 10.1, 8.47], [6.295, 1.896, 7.612], [0.594, 8.496, 10.45], [2.153, 10.017, 12.993], [5.653, 8.899, 6.295], [4.717, 10.113, 6.861], [10.487, 3.394, 6.802], [0.869, 6.062, 9.919], [0.722, 7.079, 11.188], [4.077, 6.081, 11.019], [4.478, 5.87, 24.308], [1.001, 7.696, 18.251], [5.218, 4.446, 14.089], [5.917, 9.373, 22.781], [9.762, 1.738, 19.45], [0.948, 0.331, 18.494], [10.07, 4.929, 16.253], [6.392, 0.691, 19.892], [1.734, 7.673, 20.133], [6.372, 5.925, 20.557], [8.243, 0.416, 19.262], [3.474, 6.94, 19.355], [2.036, 5.872, 24.256], [0.666, 2.372, 22.776], [9.729, 9.372, 24.307], [4.802, 0.623, 22.49], [2.078, 4.37, 18.678], [6.786, 3.386, 16.596], [6.495, 2.368, 18.261], [10.051, 7.622, 22.493], [4.626, 8.638, 18.54], [4.803, 7.621, 22.494], [4.599, 4.314, 19.259], [10.052, 4.123, 22.492], [0.909, 9.306, 17.122], [2.036, 2.372, 24.249], [9.475, 9.214, 16.819], [8.583, 4.12, 23.884], [5.92, 2.372, 22.786], [6.778, 4.035, 19.781], [9.729, 5.871, 24.307], [3.644, 5.599, 17.924], [3.272, 9.19, 17.121], [4.802, 4.12, 22.493], [2.078, 0.619, 22.294], [7.406, 4.812, 17.965], [0.668, 5.872, 22.781], [2.037, 9.375, 24.254], [3.33, 4.119, 23.882], [7.287, 2.374, 24.263], [7.33, 4.117, 22.3], [5.403, 0.029, 18.282], [2.923, 3.67, 20.271], [7.4, 7.582, 20.176], [7.33, 0.627, 22.3], [0.741, 9.374, 20.721], [7.329, 7.621, 22.3], [4.477, 9.371, 24.305], [3.33, 0.62, 23.879], [8.893, 6.853, 19.25], [5.917, 5.87, 22.783], [5.149, 2.944, 15.462], [3.331, 7.62, 23.883], [7.287, 9.375, 24.254], [6.075, 9.31, 20.648], [2.08, 4.123, 22.295], [3.263, 9.343, 19.946], [8.582, 7.621, 23.883], [9.731, 2.37, 24.304], [10.051, 0.621, 22.489], [6.339, 8.828, 15.671], [3.429, 1.856, 19.854], [4.478, 2.369, 24.308], [0.887, 2.262, 20.601], [10.153, 2.644, 17.832], [2.094, 0.393, 20.195], [7.287, 5.873, 24.256], [5.978, 2.428, 20.746], [6.744, 8.267, 18.426], [2.08, 7.621, 22.299], [0.667, 9.372, 22.78], [8.583, 0.621, 23.884], [10.174, 5.045, 18.68], [0.922, 5.929, 20.652], [7.846, 8.493, 12.439], [1.506, 8.444, 15.086], [5.986, 0.751, 13.281], [10.278, 2.555, 15.632], [6.442, 5.171, 15.472], [4.99, 6.934, 17.261], [7.494, 10.362, 16.842], [9.057, 7.194, 14.586], [8.005, 2.102, 15.717], [8.708, 3.331, 19.953], [4.171, 7.966, 15.268], [0.891, 6.001, 14.82], [7.641, 6.91, 16.602], [3.609, 1.498, 17.15], [2.718, 5.905, 16.201], [1.141, 3.678, 13.994]]}, "run_times": ["melt and quench of 2 cells with the learned potential PET-MAD, 64 runs (162 atoms): 4,202 to 8,250 s each on 4 vCPUs (AMD EPYC).", "r²SCAN relaxation, 127 runs (162 atoms): 141 to 1,299 s each on 16 vCPUs (AMD EPYC, Intel Xeon).", "HSE06 single point, 4 runs (162 atoms): 503 to 770 s each on 16 vCPUs (AMD EPYC, Intel Xeon)."]}